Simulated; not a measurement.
{"property": "hyperfine couplings of a paramagnetic defect, as ESR and ENDOR would see them", "host": "rock-salt MgO", "formula": "MgO", "defect": "B on a site of Mg next to Ga on a site of Mg", "symbol": "B_Mg–Ga_Mg", "charge": 1, "spin_S": "1/2", "method": "Every coupling is calculated by DFT, and not measured, in the plane-wave PAW program VASP 6.6.1 (a patched build), with the tensors as in Szász, Hornos, Marsman and Gali (Phys. Rev. B 88, 075202). Each is under its method's name: the screened hybrid HSE06; DD-PBE0, an unscreened hybrid with a share of 1/ε∞ = 0.333 of exact exchange (with ε∞ from r²SCAN in our DFT code); the meta-GGA r²SCAN; or the GGA PBEsol. With less exact exchange a trapped carrier tends to spread further. The cell has 160 sites, on r²SCAN's lattice from our DFT code, with the Γ point alone, a cutoff of 405 eV and the PAW files B, Ga_d_GW, Mg_pv and O. The starting structure and the spin came from an earlier search over sites, shapes and spins, in r²SCAN and HSE06 in our DFT code. HSE06 relaxed it at that spin, aiming at forces under 0.05 eV/Å. Each method was then made self-consistent at that one structure and spin, from HSE06's orbitals. The contact term includes VASP's perturbative term for the core's polarisation at B and O, which VASP finds with a GGA's potential in every method. It leaves out the frozen core's polarisation at Ga and Mg. The calculation is scalar-relativistic, with no spin–orbit coupling, and so has no g shift and no orbital term. It has no vibrations either. Nuclear spins, moments and abundances are from EasySpin's table, after Stone (IAEA INDC(NDS)-0658 and 0650).", "lab_check": "For nuclei other than transition-metal guests' own, the method passed its check against 73 measured couplings of 45 centres: HSE06's median error in a coupling's size was 7%, with 65 within 30%. DD-PBE0's was 7%, r²SCAN's 10% and PBEsol's 19%. HSE06's median error in 16 measured quadrupole couplings' sizes was 8%, and 58 of 71 centres had the point group of their source's model. Signs weren't checked, and many of the measured values were read from abstracts or from others' tables. Another 8 measured centres have no finished calculation.", "known_error": "In tests in HSE06 on a few centres, the largest coupling of the atom with the most spin changed by up to 7% in a cell twice as large (5 centres, in SiC, AlN, Si₃N₄ and HfO₂), by up to 3% with a higher cutoff and finer grids (9 centres), and by under 1% when relaxed further (10). In the first two of those tests, weaker couplings changed by up to 11% and 6%. All of those were at the Γ point. For five more centres in smaller cells of InGaZnO₄, In₂O₃ and ZnO, three of them at a mean-value point, the higher cutoff and finer grids changed none by over 4%. In narrower gaps the spin reaches further, and the errors are larger: for Se⁺ in Si, in PBEsol, 512 sites on a mesh changed the nearest Si's coupling by about 20%, and a weaker one by over a factor of two. Each PAW file was tested on a few small radicals or free ions, against all-electron X2C in PySCF in the same functional, with the coupling's operator by our own code. Each isotope below has VASP's error in a for the worst test with s-like spin, and for the worst with pure p or d spin, whose a comes from polarisation alone, where there was such a test. Those errors are percentages of the all-electron HSE06 value, and a positive one lies on the side away from zero. With p or d spin, much of r²SCAN's and PBEsol's difference from HSE06 in a is this error in the core's treatment, so b and the atoms' spins compare the functionals more fairly. The field gradients weren't tested in that way. Quadrupole couplings of B, Zn, Ga, Ge and In may be somewhat off. Searching 61 defects again, with three times the random moves, found a lower state at 7 of their 183 stable charges (4%).", "definitions": "Couplings are for H = S·A·I, with the state's whole spin S, and include the sign of the isotope's magnetic moment. The isotropic part a is the contact term. The axial part b is half of the dipolar principal value of largest size, so an axial tensor has a + 2b along its axis and a − b across it. At g = 2, 28.0 MHz splits a line by 1 mT. Vzz is the electric field gradient's principal value of largest size, and η is |Vxx − Vyy|/|Vzz|. In the methods other than HSE06, b and Vzz are from the principal values whose axes lie nearest to HSE06's. An atom's spin is the net spin, in electrons, of all the space that is nearer to it than to any other atom, so a vacancy's is shared among its neighbours. The parts by angular momentum are those within its PAW sphere, which misses much of a diffuse orbital and can take in some of a neighbour's. Places are in Å from the defect's middle. They and the axes are in the Cartesian frame of the primitive cell below. A small v is a vacancy.", "notes": ["In the search this charge was never the lowest, at any Fermi level in the gap, so it would be seen only out of equilibrium, as after light or irradiation."], "structure_in_HSE06": {"in_words": "One B lies 0.70 Å from a 6-fold site of Mg, with 3 O at 1.53 Å and 3 Mg at 2.53 Å. One Ga lies on a 6-fold site of Mg, with 6 O at 1.96 to 2.13 Å. Those two atoms are 3.47 Å apart.", "atoms_as_element_x_y_z_spin": ["B 1.22 0.21 1.22 0.66", "Ga -1.22 -0.21 -1.22 0.00", "O 0.92 -0.09 2.68 0.04", "O 2.68 -0.09 0.92 0.04", "O 0.92 1.68 0.92 0.04", "O 0.73 -0.20 -1.47 0.04", "O -1.47 -0.20 0.73 0.04", "O -1.28 -2.23 -1.28 0.00", "O -1.26 1.83 -1.26 0.00", "O -3.34 -0.20 -1.31 0.00", "O -1.31 -0.20 -3.35 0.00", "Mg 2.99 -0.18 2.98 0.01", "Mg 2.99 1.98 0.84 0.01", "Mg 0.84 1.98 2.99 0.01", "O 0.81 -2.50 0.81 0.04", "Mg -1.22 -2.27 0.82 0.00", "Mg 0.82 -2.27 -1.22 0.00", "Mg -1.30 1.85 0.84 0.00", "Mg 0.84 1.85 -1.30 0.00"]}, "spin_on_all_atoms_by_element": {"HSE06": {"B": 0.66, "Ga": 0.0, "Mg": 0.05, "O": 0.29}, "DD-PBE0": {"B": 0.67, "Ga": 0.0, "Mg": 0.04, "O": 0.28}, "r²SCAN": {"B": 0.65, "Ga": 0.0, "Mg": 0.06, "O": 0.29}, "PBEsol": {"B": 0.53, "Ga": 0.01, "Mg": 0.13, "O": 0.33}}, "isotopes": {"¹¹B": {"I": "3/2", "γ/2π_MHz/T": 13.663, "Q_barn": 0.04059, "natural_abundance_percent": 80.1, "tests_on_radicals": {"with s-like spin": {"all_electron_a_in_HSE06_MHz": 375, "VASP's_error_percent": {"HSE06": 1, "r²SCAN": 2, "PBEsol": 4}}, "with pure p spin": {"all_electron_a_in_HSE06_MHz": -22.0, "VASP's_error_percent": {"HSE06": 99, "r²SCAN": -81, "PBEsol": 5}}, "VASP's_error_in_b_in_HSE06_percent": 2}}, "⁶⁹Ga": {"I": "3/2", "γ/2π_MHz/T": 10.248, "Q_barn": 0.171, "natural_abundance_percent": 60.108, "tests_on_radicals": {"with s-like spin": {"all_electron_a_in_HSE06_MHz": 1783, "VASP's_error_percent": {"HSE06": -1, "r²SCAN": -3, "PBEsol": 0}}, "with pure p spin": {"all_electron_a_in_HSE06_MHz": -310, "VASP's_error_percent": {"HSE06": 22, "r²SCAN": 31, "PBEsol": 5}}, "VASP's_error_in_b_in_HSE06_percent": -2}}, "¹⁷O": {"I": "5/2", "γ/2π_MHz/T": -5.774, "Q_barn": -0.0256, "natural_abundance_percent": 0.038, "tests_on_radicals": {"with s-like spin": {"all_electron_a_in_HSE06_MHz": -275, "VASP's_error_percent": {"HSE06": 3, "r²SCAN": 15, "PBEsol": 6}}, "with pure p spin": {"all_electron_a_in_HSE06_MHz": -58.8, "VASP's_error_percent": {"HSE06": 5, "r²SCAN": 69, "PBEsol": 19}}, "VASP's_error_in_b_in_HSE06_percent": 2}}, "²⁵Mg": {"I": "5/2", "γ/2π_MHz/T": -2.608, "Q_barn": 0.199, "natural_abundance_percent": 10.0, "tests_on_radicals": {"with s-like spin": {"all_electron_a_in_HSE06_MHz": -177, "VASP's_error_percent": {"HSE06": 0, "r²SCAN": -6, "PBEsol": 0}}, "VASP's_error_in_b_in_HSE06_percent": 1}}}, "about_the_shells": "No symmetry was imposed on the runs. The approximate point group has those of the crystal's operations that keep the nearby atoms within 0.07 Å (0.2 Å in a flexible network, if its bonds match), and the main spins and their couplings within 15%, in HSE06 or on a mesh if one was run. Spins and tensors are averaged over it, since the supercell and its k-point often have less symmetry than the defect. Where they split like nuclei by more than that, the group found is too low. A shell is the nuclei of one element that lie about as far from the defect's middle and whose principal values match within about 5% of the largest, by symmetry or by chance. Its values are their mean, and its place, neighbours and axis are those of one of them. Only the defect's own atoms, those with the most spin and the most strongly coupled are given, and none that lies nearly as close to the defect's image in the next cell. The values are for one frozen structure, whose spin can be gathered on fewer atoms than ESR finds. A real centre that hops or tunnels between like distortions shows their average, and one on another of the host's sites may differ.", "approximate_point_group": "Cs", "shells": [{"nucleus": "¹¹B", "count": 1, "role": "the defect's own and the one with the most spin in HSE06", "place_Å": "1.22 0.21 1.22", "neighbours": "3 O at 1.53 Å and 3 Mg at 2.53 Å", "spin_on_each_atom": {"HSE06": 0.656, "DD-PBE0": 0.672, "r²SCAN": 0.652, "PBEsol": 0.532}, "spin_in_its_sphere_in_HSE06": {"s": 0.128, "p": 0.275}, "isotropic_a_MHz": {"HSE06": 646, "DD-PBE0": 659, "r²SCAN": 685, "PBEsol": 540}, "core's_part_of_a_in_HSE06_MHz": -35.4, "axial_b_MHz": {"HSE06": 37.9, "DD-PBE0": 39.0, "r²SCAN": 37.9, "PBEsol": 29.7}, "principal_values_in_HSE06_MHz": [722, 608, 608], "axis_of_b_in_HSE06": "0.58 0.57 0.58", "quadrupole_coupling_eQVzz/h_MHz": {"HSE06": -1.44, "DD-PBE0": -1.56, "r²SCAN": -1.49, "PBEsol": -0.65}, "η_in_HSE06": 0.05}, {"nucleus": "⁶⁹Ga", "count": 1, "role": "the defect's own", "place_Å": "-1.22 -0.21 -1.22", "from_the_nearest_atom_with_the_most_spin_Å": 3.47, "neighbours": "6 O at 1.96 to 2.13 Å", "spin_on_each_atom": {"HSE06": 0.0, "DD-PBE0": -0.001, "r²SCAN": 0.0, "PBEsol": 0.005}, "spin_in_its_sphere_in_HSE06": {"p": -0.001}, "isotropic_a_MHz": {"HSE06": 4.91, "DD-PBE0": -3.1, "r²SCAN": 17.6, "PBEsol": 102}, "axial_b_MHz": {"HSE06": 0.25, "DD-PBE0": 0.25, "r²SCAN": 0.22, "PBEsol": 0.3}, "principal_values_in_HSE06_MHz": [5.42, 4.86, 4.46], "quadrupole_coupling_eQVzz/h_MHz": {"HSE06": -9.52, "DD-PBE0": -9.72, "r²SCAN": -9.12, "PBEsol": -8.64}, "η_in_HSE06": 0.68}, {"nucleus": "¹⁷O", "count": 1, "place_Å": "0.92 1.68 0.92", "from_the_nearest_atom_with_the_most_spin_Å": 1.53, "neighbours": "1 B at 1.53 Å and 5 Mg at 2.09 to 2.39 Å", "spin_on_each_atom": {"HSE06": 0.044, "DD-PBE0": 0.045, "r²SCAN": 0.043, "PBEsol": 0.04}, "spin_in_its_sphere_in_HSE06": {"s": 0.007, "p": 0.021}, "isotropic_a_MHz": {"HSE06": -64.3, "DD-PBE0": -61.9, "r²SCAN": -70.4, "PBEsol": -72.2}, "core's_part_of_a_in_HSE06_MHz": 2.89, "axial_b_MHz": {"HSE06": -6.14, "DD-PBE0": -6.45, "r²SCAN": -6.12, "PBEsol": -4.76}, "principal_values_in_HSE06_MHz": [-76.6, -58.4, -57.9], "axis_of_b_in_HSE06": "0.46 0.75 0.46", "quadrupole_coupling_eQVzz/h_MHz": {"HSE06": -4.29, "DD-PBE0": -4.29, "r²SCAN": -4.25, "PBEsol": -4.26}, "η_in_HSE06": 0.07}, {"nucleus": "¹⁷O", "count": 2, "place_Å": "2.68 -0.09 0.92", "from_the_nearest_atom_with_the_most_spin_Å": 1.53, "neighbours": "1 B at 1.53 Å and 5 Mg at 2.09 to 2.40 Å", "spin_on_each_atom": {"HSE06": 0.044, "DD-PBE0": 0.045, "r²SCAN": 0.042, "PBEsol": 0.039}, "spin_in_its_sphere_in_HSE06": {"s": 0.006, "p": 0.02}, "isotropic_a_MHz": {"HSE06": -62.5, "DD-PBE0": -60.2, "r²SCAN": -68.6, "PBEsol": -70.6}, "core's_part_of_a_in_HSE06_MHz": 2.9, "axial_b_MHz": {"HSE06": -6.14, "DD-PBE0": -6.44, "r²SCAN": -6.12, "PBEsol": -4.77}, "principal_values_in_HSE06_MHz": [-74.8, -56.6, -56.2], "axis_of_b_in_HSE06": "0.74 0.46 0.48", "quadrupole_coupling_eQVzz/h_MHz": {"HSE06": -4.27, "DD-PBE0": -4.27, "r²SCAN": -4.24, "PBEsol": -4.22}, "η_in_HSE06": 0.07}, {"nucleus": "¹⁷O", "count": 2, "place_Å": "-1.47 -0.20 0.73", "from_the_nearest_atom_with_the_most_spin_Å": 2.76, "neighbours": "1 Ga at 1.96 Å and 4 Mg at 1.99 to 2.12 Å", "spin_on_each_atom": {"HSE06": 0.042, "DD-PBE0": 0.042, "r²SCAN": 0.042, "PBEsol": 0.041}, "spin_in_its_sphere_in_HSE06": {"s": 0.005, "p": 0.02}, "isotropic_a_MHz": {"HSE06": -46.5, "DD-PBE0": -44.5, "r²SCAN": -48.8, "PBEsol": -57.4}, "core's_part_of_a_in_HSE06_MHz": 2.75, "axial_b_MHz": {"HSE06": -4.56, "DD-PBE0": -4.66, "r²SCAN": -4.82, "PBEsol": -4.15}, "principal_values_in_HSE06_MHz": [-55.6, -41.9, -41.9], "axis_of_b_in_HSE06": "1.00 0.00 -0.01", "quadrupole_coupling_eQVzz/h_MHz": {"HSE06": -3.78, "DD-PBE0": -3.79, "r²SCAN": -3.74, "PBEsol": -3.57}, "η_in_HSE06": 0.66}, {"nucleus": "¹⁷O", "count": 1, "place_Å": "0.81 -2.50 0.81", "from_the_nearest_atom_with_the_most_spin_Å": 2.76, "neighbours": "5 Mg at 1.97 to 2.05 Å", "spin_on_each_atom": {"HSE06": 0.041, "DD-PBE0": 0.041, "r²SCAN": 0.04, "PBEsol": 0.038}, "spin_in_its_sphere_in_HSE06": {"s": 0.005, "p": 0.02}, "isotropic_a_MHz": {"HSE06": -41.2, "DD-PBE0": -40.5, "r²SCAN": -43.0, "PBEsol": -44.5}, "core's_part_of_a_in_HSE06_MHz": 2.88, "axial_b_MHz": {"HSE06": -4.55, "DD-PBE0": -4.67, "r²SCAN": -4.78, "PBEsol": -4.01}, "principal_values_in_HSE06_MHz": [-50.3, -36.6, -36.6], "axis_of_b_in_HSE06": "0.00 1.00 0.00", "quadrupole_coupling_eQVzz/h_MHz": {"HSE06": 1.58, "DD-PBE0": 1.61, "r²SCAN": 1.51, "PBEsol": 1.23}, "η_in_HSE06": 0.16}, {"nucleus": "¹⁷O", "count": 1, "place_Å": "2.95 1.94 2.94", "from_the_nearest_atom_with_the_most_spin_Å": 2.99, "neighbours": "6 Mg at 2.09 to 2.12 Å", "spin_on_each_atom": {"HSE06": 0.002, "DD-PBE0": 0.002, "r²SCAN": 0.002, "PBEsol": 0.004}, "spin_in_its_sphere_in_HSE06": {"s": 0.001}, "isotropic_a_MHz": {"HSE06": -7.59, "DD-PBE0": -6.04, "r²SCAN": -8.86, "PBEsol": -16.4}, "core's_part_of_a_in_HSE06_MHz": -0.15, "axial_b_MHz": {"HSE06": -0.36, "DD-PBE0": -0.35, "r²SCAN": -0.34, "PBEsol": -0.34}, "principal_values_in_HSE06_MHz": [-8.3, -7.23, -7.23], "axis_of_b_in_HSE06": "0.58 0.58 0.58", "quadrupole_coupling_eQVzz/h_MHz": {"HSE06": 0.45, "DD-PBE0": 0.45, "r²SCAN": 0.45, "PBEsol": 0.38}, "η_in_HSE06": 0.07}, {"nucleus": "²⁵Mg", "count": 1, "place_Å": "2.99 -0.18 2.98", "from_the_nearest_atom_with_the_most_spin_Å": 2.53, "neighbours": "6 O at 2.04 to 2.12 Å and 1 B at 2.53 Å", "spin_on_each_atom": {"HSE06": 0.006, "DD-PBE0": 0.005, "r²SCAN": 0.006, "PBEsol": 0.009}, "spin_in_its_sphere_in_HSE06": {"s": 0.002}, "isotropic_a_MHz": {"HSE06": -3.9, "DD-PBE0": -3.29, "r²SCAN": -4.04, "PBEsol": -6.7}, "axial_b_MHz": {"HSE06": -0.15, "DD-PBE0": -0.15, "r²SCAN": -0.14, "PBEsol": -0.13}, "principal_values_in_HSE06_MHz": [-4.2, -3.78, -3.72], "axis_of_b_in_HSE06": "0.70 -0.09 0.70", "quadrupole_coupling_eQVzz/h_MHz": {"HSE06": -1.51, "DD-PBE0": -1.52, "r²SCAN": -1.39, "PBEsol": -1.1}, "η_in_HSE06": 0.67}], "agreement_between_methods": {"about": "Each is against HSE06. The overlap is 1 − Σ|s − s′|/Σ(|s| + |s′|) over all atoms, and is 1 where their spins are the same. The counts and the mean are over the shells above that have a principal value of 5 MHz or more in HSE06, and the mean is of the changes' sizes, in the principal value whose axis lies nearest to that of HSE06's largest.", "DD-PBE0": {"overlap_of_the_atoms'_spins": 0.98, "shells_with_the_same_sign_of_a": "6 of 7", "same_strongest_shell": true, "mean_change_in_the_largest_principal_value_percent": 25}, "r²SCAN": {"overlap_of_the_atoms'_spins": 0.99, "shells_with_the_same_sign_of_a": "7 of 7", "same_strongest_shell": true, "mean_change_in_the_largest_principal_value_percent": 40}, "PBEsol": {"overlap_of_the_atoms'_spins": 0.86, "shells_with_the_same_sign_of_a": "7 of 7", "same_strongest_shell": true, "mean_change_in_the_largest_principal_value_percent": 278}}, "host_crystal": {"space_group": "Fm-3m", "primitive_cell_Å": ["2.1019 -2.1019 0.0000", "-2.1019 0.0000 -2.1019", "2.1019 2.1019 0.0000"], "supercell_matrix": [[1, 4, 5], [-1, -2, 3], [3, -2, -1]], "nearest_image_Å": 12.6}, "run_times": ["a rough start in PBEsol or PBEsol+U, an HSE06 relaxation, and the couplings in HSE06 and then in the three other methods, in VASP (160 atoms): 4,836 s on 16 vCPUs (AMD EPYC)."]}